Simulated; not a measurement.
{"material": "amorphous SiO₂/largely crystalline HfO₂ with an oxide layer of 50% La and 50% Mg", "family": "dipole layers between amorphous silica and largely crystalline hafnia", "design": {"dopant": "La", "codopant": "Mg", "share": 50}, "added_cations_1e14_per_cm2": {"La": 3.63, "Mg": 3.63}, "method": "Learned potentials made this structure. NEP89 quenched the two films, and PET-MAD relaxed them, and then, with every mass set to 25 u, melted the middle of the stack at 5000 K, held it at 3200 K for 4.5 ps, cooled it to 1400 K in 9 ps and then to 100 K, and relaxed it. r²SCAN at 500 eV (PAW, Γ point, dipole correction) then relaxed it for up to 12 steps, towards 0.12 eV/Å. Atoms tagged 0 stayed where the potentials put them, and those tagged 2 moved as one body. The undoped stacks' and crystalline oxides' values were calculated beforehand in the DFT code, with the same PAW files. A threshold shift is the vacuum step of a blank, which is the same stack with a layer of HfO₂, less this stack's.", "check_against_measurements": "This method missed its check: for six elements, differences between mean shifts were 0.32 V off, where 0.25 was allowed and predicting no change gives 0.44. That supports a large change's direction, and not its size. The other quantities are unchecked.", "limits": "There is no silicon channel, gate metal or fixed charge, and the layer was put at the interface by hand. The potentials have no explicit long-range electrostatics. PET-MAD's energies favour large dipoles more than r²SCAN's do, so it probably exaggerates differences between layers. The slab's free faces can set its gap. The melt's height is fixed by an assumed volume for each oxide, which the added thickness mostly repeats.", "note": "This is one small glass. Its step scatters from glass to glass by 0.6 to 1.2 V, depending on the layer, so only the mean of many is a prediction. A state's shares are as the DFT code divides it among the atoms, and another division would give other shares.", "zero_of_the_shifts": "The blank only adds HfO₂ to HfO₂, which should shift nothing, yet its vacuum step lies 0.26 ± 0.05 V from that of the stack with no layer, for an unknown cause. So the zero of these shifts is unsure by about that much, and those from the blank were mostly more negative than the measured ones.", "threshold_shift_of_all_cells_V": {"mean": -0.512, "standard_error": 0.077, "cells": 128, "mean_from_the_stack_with_no_layer": -0.247}, "r2SCAN": {"vacuum_step_hafnia_less_silica_eV": -1.605, "slab_gap_eV": 4.112, "highest_filled_state_shares": {"O": 0.95, "Si": 0.0, "Hf": 0.04, "Mg": 0.0, "La": 0.01}, "lowest_empty_state_shares": {"O": 0.44, "Si": 0.01, "Hf": 0.45, "Mg": 0.01, "La": 0.09}, "threshold_shift_V": 0.143, "largest_force_left_eV_per_angstrom": 0.295, "dopants": {"La": {"effective_coordination_number": 4.61, "oxygen_bond_angstrom": 2.387, "share_of_its_oxygens_on_Si": 0.3, "share_of_its_oxygens_on_Hf": 0.7}, "Mg": {"effective_coordination_number": 4.37, "oxygen_bond_angstrom": 2.013, "share_of_its_oxygens_on_Si": 0.62, "share_of_its_oxygens_on_Hf": 0.56}}, "Si_O_Si_bridges": 40, "oxygens_on_one_Si": 17, "O_O_bonds": 0}, "structure_from_the_learned_potentials": {"cell_angstrom": [10.5, 10.5, 29.0], "elements": "O Si O O O O O O O O O O O Si Si Si O O Si Si O O O O Si Si O Si Si O Si O Si O O O O Si O Si Si O O O Si O O O O O Si O O O O O O O Si O Si O Si O O Si Si Si Si O O O Hf O O Hf Hf O O O O O O O O O O O O Hf O O O Hf O Hf O O O O O O Hf O Hf O O Hf Hf Hf O O Hf O O O Hf Hf O O O O Hf O Hf Hf O Hf O Hf O Hf O O Hf Hf O O O Hf O O O Hf O O O O Mg Mg O O La O La Mg Mg La O O O La", "tags": "011001110001000011001101111100011001001110000010100101100001111000110011111211222221112122211112112122211122112122221122112121221122211222111212111111111111111111", "positions_angstrom": [[9.02, 7.674, 6.204], [8.477, 7.568, 12.393], [3.733, 6.071, 12.284], [6.569, 7.898, 8.814], [5.704, 0.952, 7.856], [4.15, 0.796, 15.292], [4.541, 6.79, 16.567], [2.748, 1.761, 9.714], [7.184, 9.766, 6.266], [5.627, 4.313, 5.638], [6.888, 3.154, 7.523], [9.81, 2.345, 13.436], [9.786, 10.264, 6.164], [10.114, 6.482, 6.542], [3.222, 9.884, 6.484], [6.782, 3.162, 5.895], [5.521, 5.857, 14.355], [2.066, 7.758, 11.784], [4.653, 4.762, 6.904], [9.652, 3.538, 6.179], [5.441, 6.0, 10.364], [10.028, 4.641, 10.143], [3.261, 10.345, 8.036], [5.07, 8.353, 12.004], [4.948, 7.231, 15.102], [4.634, 5.07, 11.356], [1.814, 9.893, 10.316], [6.707, 5.232, 13.404], [9.175, 4.836, 8.801], [6.327, 1.685, 5.404], [5.993, 0.391, 6.332], [6.954, 9.745, 10.489], [3.609, 7.842, 12.6], [0.166, 2.249, 6.037], [3.303, 5.57, 6.479], [0.372, 9.924, 12.544], [5.41, 5.811, 7.87], [2.508, 6.942, 6.896], [1.934, 1.573, 17.266], [2.867, 2.614, 11.068], [7.814, 8.705, 9.566], [2.224, 7.022, 8.489], [3.272, 8.268, 6.404], [9.987, 6.098, 8.134], [8.67, 9.215, 6.695], [1.891, 0.118, 5.863], [8.699, 7.836, 10.704], [4.352, 3.371, 7.74], [5.835, 0.374, 12.552], [10.084, 5.055, 5.732], [0.534, 0.724, 6.567], [1.356, 2.671, 11.675], [1.067, 7.062, 6.185], [3.532, 7.472, 14.222], [5.762, 2.658, 9.907], [8.748, 9.251, 8.316], [8.274, 3.358, 5.323], [9.363, 3.619, 7.762], [5.638, 2.512, 8.329], [3.863, 2.072, 12.185], [6.322, 9.464, 11.986], [2.127, 3.933, 17.936], [0.836, 2.816, 13.212], [4.597, 10.316, 5.764], [0.81, 0.624, 8.196], [6.348, 6.304, 9.07], [1.689, 9.387, 11.835], [4.896, 2.291, 15.525], [2.168, 0.381, 9.086], [7.698, 5.417, 9.065], [5.85, 8.499, 14.911], [3.392, 4.17, 10.715], [8.785, 0.373, 19.725], [9.706, 7.328, 13.376], [7.4, 9.064, 19.979], [1.992, 0.897, 23.244], [2.134, 8.073, 19.381], [5.355, 9.69, 17.591], [3.741, 7.296, 23.676], [3.74, 10.103, 23.617], [7.239, 10.105, 23.624], [7.242, 2.046, 23.675], [3.741, 4.854, 23.622], [7.333, 6.492, 19.201], [6.906, 1.135, 19.44], [2.131, 5.384, 15.835], [8.981, 4.9, 21.668], [1.441, 4.17, 13.816], [8.99, 7.621, 21.861], [8.99, 0.899, 23.247], [5.49, 10.148, 21.663], [3.813, 3.441, 15.178], [6.317, 2.283, 14.815], [5.436, 2.68, 19.03], [8.532, 7.833, 16.673], [1.991, 6.148, 23.249], [7.778, 3.026, 17.197], [0.439, 9.573, 15.721], [8.98, 10.149, 21.663], [10.21, 3.482, 16.11], [7.239, 4.856, 23.63], [5.49, 4.9, 21.668], [5.492, 0.898, 23.248], [4.146, 0.943, 19.184], [5.634, 5.689, 19.749], [0.159, 8.425, 19.898], [3.741, 2.044, 23.674], [0.242, 3.484, 22.149], [1.84, 2.493, 19.34], [1.656, 3.357, 15.971], [1.989, 4.896, 21.666], [7.605, 8.901, 12.838], [3.743, 8.734, 22.146], [1.992, 2.369, 21.857], [5.491, 7.621, 21.863], [1.988, 10.144, 21.662], [5.54, 9.946, 19.567], [3.252, 5.652, 17.597], [0.239, 10.103, 23.614], [0.242, 7.296, 23.674], [3.718, 3.249, 20.047], [8.748, 0.794, 15.202], [0.242, 8.733, 22.145], [3.729, 6.439, 19.456], [7.241, 3.489, 22.152], [8.852, 7.744, 18.68], [7.242, 7.297, 23.677], [3.742, 3.485, 22.148], [0.368, 3.552, 20.027], [8.341, 2.837, 15.338], [0.243, 2.045, 23.674], [8.99, 6.15, 23.252], [5.493, 2.371, 21.863], [9.882, 6.189, 18.061], [10.466, 0.323, 14.288], [5.492, 6.149, 23.253], [8.991, 2.373, 21.861], [0.24, 4.854, 23.62], [3.916, 8.862, 20.087], [3.644, 0.321, 17.285], [6.874, 3.819, 19.992], [1.991, 7.618, 21.859], [1.509, 1.686, 14.318], [7.241, 8.738, 22.149], [9.053, 9.842, 18.092], [1.809, 7.048, 17.763], [5.728, 4.278, 12.34], [7.392, 6.332, 12.448], [5.804, 2.171, 11.718], [0.511, 10.455, 17.6], [4.963, 2.104, 17.15], [0.1, 1.112, 19.262], [7.303, 9.677, 16.092], [5.098, 4.583, 18.21], [8.978, 4.245, 18.731], [4.056, 0.557, 13.385], [3.23, 5.128, 14.17], [1.292, 5.998, 10.176], [2.255, 9.606, 18.086], [7.804, 4.442, 14.222], [3.021, 9.584, 12.775], [0.095, 7.03, 15.782]]}, "structure_after_r2SCAN": {"cell_angstrom": [10.5, 10.5, 29.0], "elements": "O Si O O O O O O O O O O O Si Si Si O O Si Si O O O O Si Si O Si Si O Si O Si O O O O Si O Si Si O O O Si O O O O O Si O O O O O O O Si O Si O Si O O Si Si Si Si O O O Hf O O Hf Hf O O O O O O O O O O O O Hf O O O Hf O Hf O O O O O O Hf O Hf O O Hf Hf Hf O O Hf O O O Hf Hf O O O O Hf O Hf Hf O Hf O Hf O Hf O O Hf Hf O O O Hf O O O Hf O O O O Mg Mg O O La O La Mg Mg La O O O La", "tags": "011001110001000011001101111100011001001110000010100101100001111000110011111211222221112122211112112122211122112122221122112121221122211222111212111111111111111111", "positions_angstrom": [[9.02, 7.674, 6.204], [8.418, 7.696, 12.292], [3.474, 6.274, 11.975], [6.569, 7.898, 8.814], [5.704, 0.952, 7.856], [3.68, 1.323, 15.019], [4.288, 7.311, 16.271], [2.769, 1.728, 9.756], [7.184, 9.766, 6.266], [5.627, 4.313, 5.638], [6.888, 3.154, 7.523], [9.501, 2.574, 12.915], [9.786, 10.264, 6.164], [10.114, 6.482, 6.542], [3.222, 9.884, 6.484], [6.782, 3.162, 5.895], [5.636, 6.666, 14.086], [1.759, 7.9, 11.709], [4.653, 4.762, 6.904], [9.652, 3.538, 6.179], [5.42, 6.064, 10.348], [10.001, 4.642, 10.155], [3.261, 10.345, 8.036], [4.874, 8.528, 11.78], [4.634, 7.749, 14.795], [4.523, 5.202, 11.308], [1.648, 9.918, 10.242], [6.585, 5.615, 13.302], [9.175, 4.836, 8.801], [6.327, 1.685, 5.404], [5.993, 0.391, 6.332], [6.905, 9.813, 10.4], [3.376, 8.035, 12.327], [0.166, 2.249, 6.037], [3.303, 5.57, 6.479], [0.169, 10.184, 12.467], [5.41, 5.811, 7.87], [2.508, 6.942, 6.896], [1.614, 2.154, 17.05], [2.883, 2.628, 11.088], [7.784, 8.757, 9.529], [2.224, 7.022, 8.489], [3.272, 8.268, 6.404], [9.987, 6.098, 8.134], [8.67, 9.215, 6.695], [1.891, 0.118, 5.863], [8.73, 8.001, 10.672], [4.352, 3.371, 7.74], [5.887, 0.473, 12.494], [10.084, 5.055, 5.732], [0.534, 0.724, 6.567], [1.363, 2.82, 11.615], [1.067, 7.062, 6.185], [3.23, 7.589, 13.928], [5.763, 2.682, 9.911], [8.748, 9.251, 8.316], [8.274, 3.358, 5.323], [9.363, 3.619, 7.762], [5.638, 2.512, 8.329], [3.854, 2.067, 12.21], [6.208, 9.55, 11.852], [1.818, 4.512, 17.661], [0.491, 3.174, 12.939], [4.597, 10.316, 5.764], [0.81, 0.624, 8.196], [6.348, 6.304, 9.07], [1.435, 9.538, 11.771], [4.407, 2.823, 15.13], [2.168, 0.381, 9.086], [7.698, 5.417, 9.065], [5.065, 9.272, 14.562], [3.408, 4.173, 10.696], [8.504, 0.966, 19.427], [9.6, 7.599, 13.349], [7.117, 9.666, 19.703], [1.724, 1.539, 22.951], [1.868, 8.656, 19.09], [5.113, 10.326, 17.291], [3.473, 7.938, 23.382], [3.473, 10.744, 23.323], [6.972, 10.746, 23.331], [6.975, 2.688, 23.381], [3.474, 5.495, 23.328], [7.024, 7.099, 18.974], [6.643, 1.735, 19.194], [1.666, 5.872, 15.582], [8.714, 5.542, 21.375], [0.896, 4.621, 13.491], [8.723, 8.263, 21.567], [8.723, 1.541, 22.953], [5.222, 10.79, 21.369], [3.366, 4.003, 14.757], [5.908, 2.705, 14.555], [5.281, 3.284, 18.559], [8.114, 8.32, 16.459], [1.724, 6.789, 22.955], [7.133, 3.481, 17.188], [0.042, 10.105, 15.522], [8.713, 10.79, 21.369], [9.726, 3.884, 16.086], [6.972, 5.497, 23.336], [5.223, 5.541, 21.374], [5.225, 1.54, 22.955], [3.93, 1.584, 18.87], [5.322, 6.268, 19.449], [-0.111, 9.047, 19.615], [3.474, 2.686, 23.381], [-0.025, 4.126, 21.855], [1.627, 3.119, 19.085], [1.185, 3.844, 15.764], [1.721, 5.537, 21.373], [7.388, 8.895, 12.796], [3.476, 9.375, 21.852], [1.725, 3.011, 21.563], [5.224, 8.262, 21.57], [1.721, 10.786, 21.368], [5.269, 10.578, 19.281], [2.952, 6.203, 17.297], [-0.028, 10.745, 23.321], [-0.025, 7.938, 23.381], [3.492, 3.886, 19.733], [8.352, 1.302, 15.017], [-0.026, 9.374, 21.851], [3.415, 7.027, 19.137], [6.974, 4.131, 21.858], [8.521, 8.349, 18.455], [6.975, 7.939, 23.383], [3.475, 4.126, 21.855], [0.125, 4.176, 19.754], [7.831, 3.257, 15.397], [-0.024, 2.686, 23.38], [8.722, 6.792, 22.958], [5.226, 3.013, 21.569], [9.595, 6.792, 17.899], [10.068, 0.8, 14.036], [5.225, 6.79, 22.959], [8.724, 3.014, 21.567], [-0.027, 5.496, 23.326], [3.646, 9.48, 19.783], [3.339, 0.914, 17.018], [6.587, 4.457, 19.705], [1.724, 8.26, 21.565], [1.017, 2.208, 14.274], [6.973, 9.38, 21.855], [8.738, 10.405, 17.801], [1.56, 7.654, 17.446], [5.552, 4.574, 12.432], [7.476, 6.368, 12.205], [5.782, 2.307, 11.777], [0.202, 11.048, 17.35], [4.465, 2.772, 16.77], [-0.232, 1.755, 18.982], [6.949, 10.06, 15.73], [4.819, 5.21, 17.874], [8.715, 4.858, 18.583], [4.145, 0.418, 13.39], [2.58, 5.602, 13.848], [1.279, 5.982, 10.16], [1.957, 10.202, 17.83], [7.547, 4.876, 14.317], [2.843, 9.727, 12.595], [-0.145, 7.6, 15.625]]}, "run_times": ["melt and quench of 2 cells with the learned potential PET-MAD, 64 runs (162 atoms): 2,331 to 4,431 s each on 4 vCPUs (AMD EPYC, Intel Xeon).", "r²SCAN relaxation, 128 runs (162 atoms): 132 to 919 s each on 16 vCPUs (AMD EPYC, Intel Xeon).", "HSE06 single point, 4 runs (162 atoms): 407 to 680 s each on 16 vCPUs (AMD EPYC, Intel Xeon)."]}